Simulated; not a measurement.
{"subject": "Segregation of Si in place of Ti to the metastable form of the coincidence interface of C54 TiSi2(001) with N-terminated wurtzite AlN(000-1)", "series": ["Guests in place of Ti at the metastable form of the coincidence interface of C54 TiSi2(001) with N-terminated wurtzite AlN(000-1), in which the guest changes", "Si in place of Ti at the interfaces of TiSi2 (C54), in which the other material or the faces that meet changes"], "method": "Plane-wave PAW r²SCAN, at a cutoff of 510 eV, with no spin–orbit coupling, zero-point energy or entropy. The periodic cell has 153 sites and one guest for every 0.79 nm² of the interface, 9.5 Å from its images. Its size is fixed, and its second interface, whose atoms are held, is 14.9 Å away across the TiSi2. The learned potential PET-MAD proposed forms at the interface from 43 starts. r²SCAN relaxed 4 of those forms, mostly the likeliest to be lowest. The perfect crystal, in a cell of 96 sites, was searched likewise. A guest beside a vacancy wasn't tried, and a large one may lie lower there. Nor was it tried on the sites of the AlN or inside that, where it may lie lower. Relaxations ran to 0.015 eV/Å, looser than the program's default, on 6 k-points with a Gaussian smearing of 0.25 eV. Each energy is a single point on 31 k-points, at a smearing of 0.15 eV, with a search for lower electronic states, extrapolated to no smearing. In those the program solves a few k-points and interpolates to the rest, which isn't its default, and the search's trials take a coarser mesh. The other cells' meshes are about as dense. The other methods are such single points on r²SCAN's lowest structures, scaled to their own volume of TiSi2: PBEsol (480 eV, lengths × 0.996) and RPBE (480 eV, lengths × 1.0114). Neighbours are an element's atoms up to 1.25 times as far as its nearest. A segregation energy is a form's energy less that of the guest's lowest form in the perfect crystal, so a negative one means that the interface binds it. Whether the guest would dissolve or precipitate isn't tested.", "known_errors": "In our tests on 6 cases at interfaces, twice the area moved the lowest segregation energy by 0.04 eV on average (8% of the mean size, and at most 0.11 eV), and the change in the work of separation by 0.07 eV on average (8% of the mean size, and at most 0.18 eV). Harder searches on other potentials found a form over 0.05 eV lower, in the bulk or at the interface, in none of 20 random cases, and on the faces in 4 of 20. None of those tests had a compound wire or SiO2. ", "lab_check": "Too few measurements could be compared to pass or fail our segregation energies at interfaces. Against the only one, a loosely measured enthalpy at Al's interface with Al₂O₃, r²SCAN bound the guest too weakly, by 57% of the measured size.", "clean_interface": {"method": "r²SCAN", "surface_cells_of_wire_and_partner": [4, 9], "angle_between_their_shortest_lattice_vectors_deg": 0.1, "wire_strain_percent": 0, "partner_principal_strains_percent": [2.5, 1.9], "wire_thickness_A": 14.9, "partner_thickness_A": 10.2, "wire_atoms_in_a_full_layer": 12, "wire_atoms_added_at_the_interface": -3, "wires_outer_layers": [{"atoms": 9, "spacing_from_the_partners_first_layer_A": 1.87}], "pairs_across_the_interface": {"Si-Al": {"shortest_A": 2.66, "within_2.78_A": {"pairs_per_nm2": 3.8, "mean_A": 2.71}}, "Si-N": {"shortest_A": 1.8, "within_2.18_A": {"pairs_per_nm2": 7.6, "mean_A": 1.87}}, "Ti-Al": {"shortest_A": 2.87, "within_3.37_A": {"pairs_per_nm2": 10.2, "mean_A": 3.08}}, "Ti-N": {"shortest_A": 2.07, "within_2.77_A": {"pairs_per_nm2": 3.8, "mean_A": 2.09}}}, "work_of_separation_J_m2": 3.41, "parted_face": "The faces keep the interface's own arrangement or number of atoms, so they aren't both perfect.", "work_of_adhesion_against_a_perfect_face_J_m2": 3.21, "work_of_parting_one_layer_within_the_wire_J_m2": 2.77, "found_by": "learned potentials' searches over translations and the number of the wire's formula units, with the lowest forms relaxed in r²SCAN. The orientation and termination were chosen, and the interface was kept sharp."}, "doubts": ["Some of these results are doubtful; see the notes after them."], "in_the_perfect_crystal": [{"form": "in place of Ti", "r²SCAN": {"site_without_the_guest": {"neighbours": "10 Si at a mean 2.67 Å and 4 Ti at a mean 3.19 Å", "Voronoi_volume_A3": 14.0}, "guest_off_that_site_A": 0.53, "guest_to_neighbours_A": {"Si": [2.45, 2.5, 2.5, 2.65, 2.67, 2.7, 2.74], "Ti": [2.82, 2.85]}, "guest_Voronoi_volume_A3": 14.7, "largest_move_of_the_host_A": 0.26, "guest_Bader_charge_e": -0.05}}], "at_the_interface": [{"form": "in place of Ti, 0.8 Å from the plane", "such_places_per_nm2": 1.27, "r²SCAN": {"site_without_the_guest": {"neighbours": "1 N at a mean 2.11 Å, 5 Si at a mean 2.59 Å, 1 Ti at a mean 2.74 Å and 3 Al at a mean 3.18 Å", "Voronoi_volume_A3": 15.4}, "guest_off_that_site_A": 1.21, "guest_to_neighbours_A": {"N": [1.83], "Si": [2.44, 2.47, 2.76], "Ti": [2.46, 3.05]}, "guest_Voronoi_volume_A3": 15.2, "largest_move_of_the_host_A": 0.58, "guest_Bader_charge_e": 0.37, "segregation_energy_eV": -3.41}}, {"form": "in place of Ti, 1.0 Å from the plane", "such_places_per_nm2": 1.27, "r²SCAN": {"site_without_the_guest": {"neighbours": "1 N at a mean 2.07 Å, 5 Si at a mean 2.62 Å and 3 Ti at a mean 3.02 Å", "Voronoi_volume_A3": 15.4}, "guest_to_neighbours_A": {"N": [1.85], "Si": [2.5, 2.55, 2.56, 2.76, 3.01]}, "guest_Voronoi_volume_A3": 14.7, "largest_move_of_the_host_A": 0.29, "guest_Bader_charge_e": 0.36, "segregation_energy_eV": -3.2}}, {"form": "in place of Ti, 3.0 Å from the plane (the roomiest site)", "such_places_per_nm2": 1.27, "r²SCAN": {"site_without_the_guest": {"neighbours": "10 Si at a mean 2.81 Å and 4 Ti at a mean 3.05 Å", "Voronoi_volume_A3": 15.8}, "guest_off_that_site_A": 0.38, "guest_to_neighbours_A": {"Si": [2.45, 2.55, 2.56, 2.68, 2.74, 2.83], "Ti": [2.6, 2.74, 2.84]}, "guest_Voronoi_volume_A3": 15.4, "largest_move_of_the_host_A": 0.56, "guest_Bader_charge_e": -0.36, "segregation_energy_eV": -2.68}}, {"form": "in place of Ti, 1.0 Å from the plane (the tightest site)", "such_places_per_nm2": 1.27, "r²SCAN": {"site_without_the_guest": {"neighbours": "1 N at a mean 2.08 Å, 6 Si at a mean 2.64 Å and 3 Ti at a mean 2.99 Å", "Voronoi_volume_A3": 14.1}, "guest_to_neighbours_A": {"N": [1.89], "Si": [2.53, 2.58, 2.58, 2.68, 2.75]}, "guest_Voronoi_volume_A3": 14.1, "largest_move_of_the_host_A": 0.21, "guest_Bader_charge_e": 0.44, "segregation_energy_eV": -2.3}}], "lowest_form": {"segregation_energy_eV": {"r²SCAN": -3.41, "PBEsol": -3.25, "RPBE": -3.16}, "agreement": "The methods agree on the sign. In r²SCAN, PBEsol and RPBE the interface binds the guest. They span 0.25 eV, or 7% of the largest."}, "cohesion": {"method": "The cell is parted between its two materials by 13 Å of vacuum, with a dipole correction, and relaxed. The change in the work of separation is the guest's energy on the faces less that in its lowest form at the interface (Rice and Wang's measure), so a positive one strengthens it and a negative one embrittles it. This is ideal brittle parting, with no plasticity, and it matters only as far as the guest gathers there. r²SCAN relaxed 8 of the potential's forms on the faces. The two materials stay joined at the cell's second interface.", "lab_check": "This sort missed its lab check, of the sign of a guest's effect on adhesion. With the guest in the lowest form that counted on either face, r²SCAN (in some cases r²SCAN+rVV10) had the right sign in 12 of 13 cases where it lowers a measured adhesion, and in 6 of 11 where it raises one (3 of 11 before we found values on oxides' faces unsound, and stopped counting them). With the guest kept on the wire's face those were 9 of 13 and 9 of 11. Most of the measurements are loose, and a bare face can be far more reactive than a real one.", "doubts": ["Some of these results are doubtful; see the notes after them."], "with_the_guest_on_the_face_of_the_wire": {"form": "in place of Ti, 1.0 Å beneath the outermost plane of the face of TiSi2, though open to the vacuum", "r²SCAN": {"site_without_the_guest": {"neighbours": "6 Si at a mean 2.67 Å and 3 Ti at a mean 3.06 Å"}, "guest_off_that_site_A": 0.4, "guest_to_neighbours_A": {"Si": [2.44, 2.47, 2.49, 2.49, 2.8], "Ti": [2.59, 2.77, 3.15]}, "largest_move_of_the_host_A": 1.46, "guest_Bader_charge_e": -0.33, "change_in_work_function_eV": 0.03, "segregation_energy_eV": -3.83}}, "with_the_guest_on_the_face_of_the_other_material": {"form": "0.8 Å beyond the outermost plane of the face of AlN, with one Ti site left empty on the other face", "r²SCAN": {"site_without_the_guest": {"neighbours": "6 Si at a mean 2.61 Å and 2 Ti at a mean 3.10 Å"}, "guest_to_neighbours_A": {"N": [1.71, 1.71, 1.71]}, "largest_move_of_the_host_A": 1.26, "guest_Bader_charge_e": 2.81, "change_in_work_function_eV": -0.14}}, "notes_on_the_results": {"doubts": ["In r²SCAN, PBEsol and RPBE, on the faces, the cell without the guest is magnetic, and the guest can change its moments.", "The clean TiSi2 parts more easily within itself, so this isn't where the joint would break, and its own atoms may also gain by staying on the other face.", "So its faces are metastable, and the value of a guest that disturbs them is unsure by up to about 0.4 eV."]}}, "structure": {"about": "The lowest form at the interface, relaxed in r²SCAN, in Å, from the guest outwards. The interface is normal to z.", "cell": [[9.515, 0.0, 0.0], [4.715, 8.265, 0.0], [0.858, 1.584, 25.104]], "atoms": "Si 0.00 0.00 0.00; N -0.23 0.52 1.74; Si -1.24 -2.10 -0.07; Ti 0.82 0.84 -2.17; Si 1.66 -1.83 0.00; Si -1.74 -0.59 -2.06; Al 1.39 -0.36 2.40; Al -1.84 -0.34 2.33; Ti 2.99 0.61 -0.15; N 1.41 -2.20 1.81; Si 0.74 -2.30 -2.20; N -1.79 -2.15 1.69; Al -0.26 2.40 2.23; Si -1.52 2.05 -2.07; Si 1.85 2.95 -0.18; N 2.92 0.57 1.93; Si -3.66 1.06 0.13; Al -0.20 -3.08 2.36; Si 3.04 -0.68 -2.32; N 1.29 3.32 1.62; N -3.42 0.59 1.86; Si -2.42 3.15 -0.05; N -1.85 3.31 1.73; Si 0.64 3.53 -2.17; Al 2.90 2.41 2.30; Si 3.21 2.07 -2.24; Ti -1.65 -3.53 -2.13; N 1.31 -0.34 4.27; Ti -0.45 -1.41 -4.26; Si -0.50 1.30 -4.30; N -1.86 -0.33 4.22; Ti -4.09 0.58 -2.20; Si 1.92 -0.01 -4.35; N -0.28 2.42 4.15; Al -0.27 0.59 4.78; Si -4.02 -2.21 -2.10; Al 4.49 -0.35 2.35; Al -3.41 -3.10 2.18; Si -2.76 -0.02 -4.33; N -0.25 -3.04 4.24; Ti 4.40 3.14 -0.16; Ti 1.89 2.74 -4.30; Al 1.35 -2.16 4.83; Si 1.96 -2.82 -4.30; Al -1.86 -2.16 4.77; Al 2.90 0.60 4.79; Si -5.37 -1.73 -0.15; N 2.86 2.44 4.23; N -4.98 -2.16 1.65; Ti -2.79 2.69 -4.33; Si -2.84 -2.80 -4.30; Al -3.46 0.59 4.78; N 4.46 3.39 1.93; Al 1.29 3.36 4.75; N 2.94 -3.08 4.20; Si -0.41 -4.16 -4.35; Al -1.86 3.36 4.77; N -3.43 -3.08 4.12; N 4.49 -0.35 4.24; Si 4.32 1.34 -4.35; Si -0.36 -0.03 -6.43; N -0.28 0.61 6.66; Si 5.49 3.40 -2.32; Si 1.95 1.33 -6.45; Ti -5.17 -1.42 -4.31; Ti 1.99 -1.42 -6.44; Al 6.04 2.47 2.37; Ti -0.40 2.70 -6.42; Si -0.43 -2.80 -6.45; Si -2.81 1.30 -6.47; Ti -2.77 -1.43 -6.47; N 1.32 -2.14 6.73; N -1.88 -2.15 6.66; Al -5.00 -2.17 4.80; Al 4.44 3.37 4.74; N 2.88 0.61 6.71; Al 1.29 -0.30 7.30; Al -1.89 -0.31 7.19; N -3.48 0.60 6.67; N 1.27 3.39 6.64; Ti -6.47 -3.43 -2.00; Al -6.53 -3.12 2.30; Al -0.31 2.45 7.19; N -1.89 3.39 6.66; N 6.06 2.44 4.26; Si 4.40 -0.05 -6.47; Al -0.29 -3.06 7.24; Si -5.16 -4.11 -4.30; Si 2.04 -4.18 -6.44; Si -2.72 -4.15 -6.45; Al 2.86 2.46 7.22; Ti 4.36 2.71 -6.48; Al 2.90 -3.07 7.32; Al 4.46 -0.30 7.30; Al -3.46 -3.06 7.27; Si 0.77 -0.76 -8.57; N -5.04 -2.14 6.72; N 4.43 3.38 6.64; Si -5.16 -2.82 -6.44; Ti -1.57 0.61 -8.60; Si 0.83 2.02 -8.57; Si -1.52 -2.09 -8.61; Ti 3.17 0.64 -8.58; N -1.91 -0.30 9.05; Ti 0.83 -3.52 -8.56; Si -1.62 3.32 -8.54; N 1.25 -0.28 9.26; Si 3.22 -2.10 -8.54; N -0.33 2.47 9.04; Si -3.98 -0.75 -8.62; N -0.32 -3.05 9.14; Al 6.02 2.46 7.16; Al -0.42 0.68 9.69; Si 3.13 3.37 -8.59; N 2.84 2.48 9.12; Ti -3.94 -3.50 -8.58; Al -1.89 -2.10 9.70; Al 1.23 -2.14 9.80; N 2.85 -3.07 9.27; Al 2.84 0.69 9.79; N 4.44 -0.27 9.25; N -3.48 -3.05 9.18; Al -3.41 0.69 9.68; Al 1.22 3.35 9.70; Al -1.93 3.27 9.68; Si 5.60 1.98 -8.61; Ti 0.86 0.62 -10.73; Si 0.88 -2.13 -10.68; Si -1.58 -0.77 -10.80; Si -1.49 2.01 -10.73; N 5.99 2.48 9.03; Al 4.44 3.37 9.65; Si 3.23 -0.78 -10.69; Si 0.79 3.36 -10.71; Al -5.05 -2.13 9.84; Si 3.28 2.02 -10.72; Ti -1.51 -3.52 -10.75; Ti -3.89 0.61 -10.84; Si -3.83 -2.12 -10.73; Si -1.87 1.54 11.88; Ti 0.60 0.10 12.24; Si -1.90 -1.35 12.16; Si 5.57 3.36 -10.69; Si 0.60 2.93 12.16; Si 0.71 -2.54 12.28; Si 2.92 1.37 12.27; Ti -6.25 -3.52 -10.59; Si 2.99 -1.28 12.41; Ti -4.25 0.11 12.30; Ti -1.86 4.31 12.29; Si -4.30 -2.57 12.31; Ti 2.89 4.27 12.30; Si 5.11 2.91 12.17"}, "notes_on_the_results": {"doubts": ["The clean interface is only metastable. "]}, "run_times": ["relaxations with the learned potential PET-MAD, which propose the guest's sites, 3 runs (96 to 153 atoms): 85 to 343 s each on 16 vCPUs (AMD EPYC).", "r²SCAN relaxation, 9 runs (96 to 153 atoms): 71 to 441 s each on 8 vCPUs (AMD EPYC, Intel Xeon).", "r²SCAN single point, with a search for lower electronic states, in the DFT code, 2 runs (96 atoms): 318 to 436 s each on 8 vCPUs (AMD EPYC).", "PBEsol stresses of the perfect crystal, for its lattice, in the DFT code (6 atoms): 76 s on 16 vCPUs (AMD EPYC).", "PBEsol single point, with a search for lower electronic states, in the DFT code, 2 runs (96 atoms): 182 to 212 s each on 8 vCPUs (AMD EPYC).", "RPBE stresses of the perfect crystal, for its lattice, in the DFT code (6 atoms): 59 s on 16 vCPUs (AMD EPYC).", "RPBE single point, with a search for lower electronic states, in the DFT code, 2 runs (96 atoms): 148 to 231 s each on 8 vCPUs (AMD EPYC).", "r²SCAN single point, with a search for lower electronic states, in the DFT code, 5 runs (153 atoms): 517 to 1,338 s each on 16 vCPUs (AMD EPYC, Intel Xeon).", "PBEsol single point, with a search for lower electronic states, in the DFT code (153 atoms): 520 s on 16 vCPUs (Intel Xeon).", "PBEsol single point, with a search for lower electronic states, in the DFT code, 2 runs (153 atoms): 21 to 70 s each on one H200.", "RPBE single point, with a search for lower electronic states, in the DFT code (153 atoms): 202 s on 16 vCPUs (AMD EPYC).", "RPBE single point, with a search for lower electronic states, in the DFT code, 2 runs (153 atoms): 19 to 52 s each on one H200.", "r²SCAN relaxation (153 atoms): 28 s on one H200.", "r²SCAN relaxation, 14 runs (153 atoms): 565 to 13,301 s each on 16 vCPUs (AMD EPYC, AMD EPYC 9R45, Intel Xeon).", "r²SCAN single point, with a search for lower electronic states, in the DFT code (153 atoms): 115 s on one H200.", "r²SCAN relaxation, 2 runs (153 atoms): 58 to 81 s each on one H100.", "r²SCAN single point, with a search for lower electronic states, in the DFT code, 2 runs (153 atoms): 117 to 126 s each on one H100.", "PBEsol single point, with a search for lower electronic states, in the DFT code, 2 runs (153 atoms): 49 to 121 s each on one H100.", "RPBE single point, with a search for lower electronic states, in the DFT code, 2 runs (153 atoms): 73 to 76 s each on one H100."]}